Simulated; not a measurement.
{"material": "amorphous SiO₂/largely crystalline HfO₂ with an oxide layer of 75% Ce and 25% Sc", "family": "dipole layers between amorphous silica and largely crystalline hafnia", "design": {"dopant": "Ce", "codopant": "Sc", "share": 25}, "added_cations_1e14_per_cm2": {"Ce": 5.44, "Sc": 1.81}, "method": "Learned potentials made this structure. NEP89 quenched the two films, and PET-MAD relaxed them, and then, with every mass set to 25 u, melted the middle of the stack at 5000 K, held it at 3200 K for 4.5 ps, cooled it to 1400 K in 9 ps and then to 100 K, and relaxed it. r²SCAN at 500 eV (PAW, Γ point, dipole correction) then relaxed it for up to 12 steps, towards 0.12 eV/Å. Atoms tagged 0 stayed where the potentials put them, and those tagged 2 moved as one body. The undoped stacks' and crystalline oxides' values were calculated beforehand in the DFT code, with the same PAW files. A threshold shift is the vacuum step of a blank, which is the same stack with a layer of HfO₂, less this stack's.", "check_against_measurements": "This method missed its check: for six elements, differences between mean shifts were 0.32 V off, where 0.25 was allowed and predicting no change gives 0.44. That supports a large change's direction, and not its size. The other quantities are unchecked. No measured shift was compared for Ce. Measured with Sc alone, in other stacks: −0.05 V for a whole film of its oxide, with fixed charge taken out (Adachi et al., ECS Transactions 11(4), 157, 2007).", "limits": "There is no silicon channel, gate metal or fixed charge, and the layer was put at the interface by hand. The potentials have no explicit long-range electrostatics. PET-MAD's energies favour large dipoles more than r²SCAN's do, so it probably exaggerates differences between layers. The slab's free faces can set its gap. The melt's height is fixed by an assumed volume for each oxide, which the added thickness mostly repeats.", "note": "This is one small glass. Its step scatters from glass to glass by 0.6 to 1.2 V, depending on the layer, so only the mean of many is a prediction. A state's shares are as the DFT code divides it among the atoms, and another division would give other shares.", "zero_of_the_shifts": "The blank only adds HfO₂ to HfO₂, which should shift nothing, yet its vacuum step lies 0.26 ± 0.05 V from that of the stack with no layer, for an unknown cause. So the zero of these shifts is unsure by about that much, and those from the blank were mostly more negative than the measured ones.", "threshold_shift_of_all_cells_V": {"mean": -0.376, "standard_error": 0.057, "cells": 125, "mean_from_the_stack_with_no_layer": -0.111}, "r2SCAN": {"vacuum_step_hafnia_less_silica_eV": 0.491, "slab_gap_eV": 0.479, "highest_filled_state_shares": {"O": 0.96, "Si": 0.0, "Hf": 0.04, "Sc": 0.0, "Ce": 0.0}, "lowest_empty_state_shares": {"O": 0.03, "Si": 0.0, "Hf": 0.0, "Sc": 0.0, "Ce": 0.96}, "threshold_shift_V": -1.287, "largest_force_left_eV_per_angstrom": 0.283, "dopants": {"Ce": {"effective_coordination_number": 4.43, "oxygen_bond_angstrom": 2.201, "share_of_its_oxygens_on_Si": 0.27, "share_of_its_oxygens_on_Hf": 0.68}, "Sc": {"effective_coordination_number": 5.7, "oxygen_bond_angstrom": 2.103, "share_of_its_oxygens_on_Si": 0.4, "share_of_its_oxygens_on_Hf": 0.6}}, "Si_O_Si_bridges": 41, "oxygens_on_one_Si": 14, "O_O_bonds": 0}, "structure_from_the_learned_potentials": {"cell_angstrom": [10.5, 10.5, 29.0], "elements": "O Si O O Si O O O Si O O O Si Si O O Si O O Si Si Si O O O O O O O Si Si O O Si O Si Si O Si O O O O O O O Si O O Si O Si O Si O Si O O O Si O O O Si O O Si Si O O O O O O Hf O O Hf O Hf O Hf O O Hf O O O O O O Hf O O Hf Hf O O Hf O Hf O O O O O O Hf Hf Hf O Hf O Hf Hf O Hf O O O O Hf O O O Hf Hf O O Hf O O O Hf O O Hf O O O Hf O O O Sc O O O O O O O Ce Ce O O Ce Sc Ce O O O O Ce O Ce O", "tags": "11101001111001111000000001101101110011010000100011111010011010010000101122212222121121212211212111112211211111222112112211221221122212111222122111111111111111111111111", "positions_angstrom": [[8.338, 6.131, 17.587], [0.82, 8.5, 18.362], [6.014, 6.258, 8.982], [5.727, 4.44, 7.262], [2.912, 7.959, 10.958], [9.86, 3.636, 5.862], [4.069, 10.345, 7.6], [7.744, 7.76, 10.374], [10.332, 0.02, 11.276], [6.616, 3.954, 9.701], [5.96, 7.556, 12.238], [3.89, 1.062, 5.258], [5.192, 7.603, 6.046], [5.879, 2.73, 10.494], [0.901, 4.886, 9.998], [3.264, 5.674, 9.012], [1.686, 6.051, 9.171], [2.062, 2.992, 5.611], [9.553, 6.292, 6.02], [6.739, 4.906, 8.419], [4.602, 10.347, 6.055], [10.162, 10.208, 6.488], [0.714, 2.523, 7.798], [4.682, 3.587, 5.174], [3.867, 2.398, 7.517], [10.09, 8.379, 19.422], [2.629, 1.276, 12.373], [0.279, 1.008, 5.69], [8.952, 2.224, 9.372], [8.55, 8.674, 9.333], [3.622, 2.554, 5.897], [1.64, 7.366, 10.137], [4.139, 3.22, 15.771], [7.521, 7.503, 11.951], [6.201, 0.14, 6.223], [4.479, 6.776, 8.89], [9.168, 5.528, 13.451], [0.569, 1.08, 10.211], [4.22, 1.172, 8.542], [3.166, 1.014, 9.734], [7.399, 4.626, 5.286], [4.439, 8.884, 5.348], [8.222, 4.952, 7.733], [5.248, 6.187, 5.251], [5.583, 1.636, 9.301], [1.017, 6.368, 7.727], [5.783, 4.693, 5.669], [9.318, 7.638, 8.356], [0.077, 5.714, 12.523], [0.527, 4.462, 11.51], [4.959, 0.144, 11.609], [3.423, 0.467, 11.228], [8.199, 8.683, 12.859], [8.778, 4.847, 6.186], [8.055, 6.016, 12.395], [7.301, 9.563, 6.726], [8.658, 9.953, 5.947], [1.747, 3.901, 12.41], [2.646, 9.506, 11.279], [10.303, 7.266, 7.111], [7.164, 2.266, 11.394], [10.142, 0.188, 8.042], [4.367, 7.405, 7.416], [8.709, 2.335, 10.986], [7.586, 9.566, 8.328], [0.325, 8.695, 6.458], [10.347, 1.604, 8.809], [0.586, 2.57, 6.183], [9.689, 3.542, 11.482], [6.732, 8.081, 6.323], [9.55, 9.492, 10.31], [4.226, 7.864, 10.037], [8.733, 9.688, 21.812], [5.234, 6.966, 22.011], [1.735, 8.44, 23.397], [5.029, 8.742, 17.439], [3.476, 2.044, 23.82], [10.48, 0.603, 22.29], [5.227, 4.436, 21.814], [10.481, 5.852, 22.298], [2.694, 10.146, 15.654], [5.236, 8.439, 23.401], [5.378, 5.69, 17.805], [3.934, 4.894, 13.711], [6.982, 0.602, 22.298], [1.573, 9.889, 18.448], [6.98, 2.041, 23.826], [7.011, 0.544, 20.132], [10.484, 9.735, 23.764], [1.732, 6.965, 22.009], [3.26, 6.687, 15.382], [1.588, 3.39, 16.717], [1.73, 1.716, 22.005], [9.237, 1.095, 11.914], [8.728, 3.188, 23.402], [4.463, 5.146, 16.112], [9.911, 0.432, 15.078], [3.506, 0.82, 20.09], [1.473, 6.588, 16.401], [9.138, 6.388, 14.839], [1.728, 3.187, 23.398], [6.987, 9.735, 23.774], [10.188, 2.831, 16.195], [7.642, 3.444, 16.652], [3.483, 7.296, 23.82], [1.215, 4.911, 15.17], [0.208, 8.203, 16.844], [5.297, 4.903, 19.635], [3.939, 1.189, 16.096], [3.611, 2.874, 13.317], [10.48, 2.041, 23.822], [3.482, 5.852, 22.296], [8.733, 6.966, 22.01], [1.678, 1.162, 19.334], [1.61, 5.153, 19.365], [8.731, 1.718, 22.008], [8.688, 6.687, 19.436], [1.319, 3.203, 18.951], [3.486, 9.738, 23.772], [10.485, 7.293, 23.825], [2.546, 1.709, 17.464], [8.736, 10.009, 19.652], [5.239, 9.686, 21.816], [5.232, 1.714, 22.012], [0.276, 5.106, 17.453], [8.735, 8.439, 23.398], [6.981, 5.851, 22.299], [8.798, 0.42, 17.912], [10.406, 5.795, 20.152], [3.481, 0.602, 22.295], [6.971, 4.484, 23.775], [1.738, 9.687, 21.811], [7.022, 5.782, 20.167], [5.228, 3.19, 23.4], [5.531, 0.951, 17.301], [10.41, 0.651, 20.168], [5.323, 1.124, 19.294], [8.722, 4.438, 21.817], [6.985, 7.292, 23.826], [1.728, 4.436, 21.815], [9.1, 4.67, 16.258], [10.473, 4.484, 23.771], [3.477, 4.487, 23.772], [3.462, 5.531, 20.129], [2.051, 5.791, 13.61], [1.112, 7.624, 14.468], [1.772, 7.158, 18.442], [2.008, 2.336, 14.8], [2.754, 4.997, 17.391], [3.039, 7.251, 12.416], [9.109, 4.046, 14.1], [4.694, 3.027, 11.544], [7.93, 1.335, 16.322], [6.511, 7.756, 17.027], [7.698, 9.301, 15.605], [0.467, 9.975, 12.652], [0.044, 2.07, 13.993], [4.875, 6.908, 13.695], [2.548, 9.357, 13.871], [7.367, 1.236, 14.246], [5.933, 6.261, 15.242], [7.612, 8.367, 19.088], [5.374, 3.026, 19.22], [9.554, 8.797, 14.742], [4.584, 1.255, 14.152], [6.257, 10.268, 13.327], [4.7, 8.913, 14.128]]}, "structure_after_r2SCAN": {"cell_angstrom": [10.5, 10.5, 29.0], "elements": "O Si O O Si O O O Si O O O Si Si O O Si O O Si Si Si O O O O O O O Si Si O O Si O Si Si O Si O O O O O O O Si O O Si O Si O Si O Si O O O Si O O O Si O O Si Si O O O O O O Hf O O Hf O Hf O Hf O O Hf O O O O O O Hf O O Hf Hf O O Hf O Hf O O O O O O Hf Hf Hf O Hf O Hf Hf O Hf O O O O Hf O O O Hf Hf O O Hf O O O Hf O O Hf O O O Hf O O O Sc O O O O O O O Ce Ce O O Ce Sc Ce O O O O Ce O Ce O", "tags": "11101001111001111000000001101101110011010000100011111010011010010000101122212222121121212211212111112211211111222112112211221221122212111222122111111111111111111111111", "positions_angstrom": [[8.062, 6.574, 17.389], [0.496, 8.861, 18.216], [6.011, 6.26, 8.981], [5.727, 4.44, 7.262], [2.853, 8.066, 10.882], [9.86, 3.636, 5.862], [4.069, 10.345, 7.6], [7.666, 7.834, 10.321], [10.284, 0.056, 11.273], [6.575, 3.953, 9.698], [5.859, 7.85, 12.206], [3.89, 1.062, 5.258], [5.192, 7.603, 6.046], [5.81, 2.756, 10.526], [0.823, 4.929, 9.956], [3.257, 5.677, 9.03], [1.678, 6.065, 9.165], [2.062, 2.992, 5.611], [9.553, 6.292, 6.02], [6.739, 4.906, 8.419], [4.602, 10.347, 6.055], [10.162, 10.208, 6.488], [0.714, 2.523, 7.798], [4.682, 3.587, 5.174], [3.867, 2.398, 7.517], [9.699, 8.843, 19.205], [2.504, 1.367, 12.346], [0.279, 1.008, 5.69], [8.94, 2.235, 9.341], [8.556, 8.692, 9.315], [3.622, 2.554, 5.897], [1.604, 7.402, 10.089], [3.764, 3.38, 15.715], [7.406, 7.7, 11.897], [6.201, 0.14, 6.223], [4.479, 6.776, 8.89], [9.017, 5.753, 13.358], [0.549, 1.101, 10.217], [4.22, 1.172, 8.542], [3.109, 1.118, 9.689], [7.399, 4.626, 5.286], [4.439, 8.884, 5.348], [8.222, 4.952, 7.733], [5.248, 6.187, 5.251], [5.558, 1.63, 9.336], [1.017, 6.368, 7.727], [5.783, 4.693, 5.669], [9.318, 7.638, 8.356], [-0.086, 5.849, 12.415], [0.408, 4.562, 11.467], [4.796, 0.198, 11.659], [3.304, 0.58, 11.193], [8.139, 8.872, 12.761], [8.778, 4.847, 6.186], [7.86, 6.192, 12.341], [7.301, 9.563, 6.726], [8.658, 9.953, 5.947], [1.635, 4.059, 12.378], [2.515, 9.613, 11.138], [10.303, 7.266, 7.111], [7.12, 2.277, 11.378], [10.142, 0.188, 8.042], [4.367, 7.405, 7.416], [8.652, 2.368, 10.945], [7.586, 9.566, 8.328], [0.325, 8.695, 6.458], [10.347, 1.604, 8.809], [0.586, 2.57, 6.183], [9.59, 3.609, 11.465], [6.732, 8.081, 6.323], [9.55, 9.506, 10.295], [4.188, 7.904, 9.998], [8.351, 10.316, 21.621], [4.852, 7.593, 21.82], [1.353, 9.067, 23.206], [4.632, 9.764, 16.786], [3.094, 2.671, 23.629], [10.099, 1.231, 22.099], [4.845, 5.064, 21.623], [10.099, 6.48, 22.106], [2.236, 10.302, 15.529], [4.854, 9.066, 23.21], [4.949, 6.424, 17.646], [3.812, 5.02, 13.682], [6.6, 1.229, 22.107], [1.294, 10.214, 18.362], [6.598, 2.669, 23.635], [6.724, 1.186, 19.946], [10.102, 10.362, 23.573], [1.35, 7.592, 21.818], [3.11, 6.856, 15.252], [1.428, 3.668, 16.635], [1.348, 2.343, 21.814], [9.199, 1.148, 11.884], [8.346, 3.816, 23.21], [4.277, 5.334, 16.034], [9.56, 0.696, 14.944], [3.181, 1.383, 19.944], [1.296, 6.877, 16.29], [9.033, 6.68, 14.698], [1.346, 3.815, 23.207], [6.605, 10.362, 23.583], [9.939, 3.168, 16.131], [7.333, 3.926, 16.561], [3.101, 7.923, 23.629], [1.02, 5.16, 15.077], [-0.041, 8.535, 16.672], [4.872, 5.625, 19.495], [3.715, 1.113, 16.208], [3.431, 2.965, 13.407], [10.098, 2.668, 23.631], [3.1, 6.48, 22.104], [8.351, 7.593, 21.819], [1.335, 1.514, 19.202], [1.224, 5.542, 19.281], [8.349, 2.346, 21.817], [8.308, 7.192, 19.213], [1.076, 3.563, 18.798], [3.104, 10.365, 23.581], [10.103, 7.92, 23.634], [2.235, 1.917, 17.336], [8.347, 10.5, 19.47], [4.857, 10.314, 21.624], [4.85, 2.342, 21.821], [0.046, 5.473, 17.333], [8.353, 9.066, 23.207], [6.599, 6.478, 22.108], [8.526, 0.758, 17.667], [10.019, 6.296, 19.944], [3.099, 1.229, 22.104], [6.589, 5.111, 23.584], [1.356, 10.314, 21.62], [6.63, 6.415, 19.984], [4.846, 3.817, 23.209], [5.341, 1.595, 17.388], [10.003, 1.154, 19.962], [5.004, 1.895, 19.306], [8.34, 5.066, 21.626], [6.604, 7.919, 23.635], [1.346, 5.064, 21.624], [8.863, 5.079, 16.187], [10.092, 5.111, 23.58], [3.095, 5.114, 23.581], [3.037, 6.161, 19.98], [1.92, 5.962, 13.538], [0.979, 7.837, 14.37], [1.446, 7.521, 18.309], [1.7, 2.548, 14.649], [2.54, 5.302, 17.288], [2.96, 7.403, 12.359], [8.861, 4.309, 14.049], [4.636, 3.054, 11.585], [7.512, 1.824, 16.28], [6.016, 8.312, 16.768], [7.34, 9.448, 15.35], [0.369, 9.974, 12.652], [-0.253, 2.371, 14.026], [4.759, 7.011, 13.584], [2.444, 9.554, 13.758], [7.047, 1.52, 14.215], [5.77, 6.462, 15.182], [7.196, 8.879, 18.768], [4.954, 3.785, 18.998], [9.427, 9.055, 14.657], [4.297, 1.276, 14.272], [6.125, 10.352, 13.379], [4.581, 8.98, 14.153]]}, "run_times": ["melt and quench of 2 cells with the learned potential PET-MAD, 64 runs (167 atoms): 2,553 to 7,236 s each on 4 vCPUs (AMD EPYC, Intel Xeon).", "r²SCAN relaxation, 128 runs (167 atoms): 514 to 8,829 s each on 16 vCPUs (AMD EPYC, Intel Xeon).", "HSE06 single point, 4 runs (167 atoms): 463 to 1,348 s each on 16 vCPUs (AMD EPYC, Intel Xeon)."]}